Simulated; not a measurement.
{"formula": "Hg2Ru2O7", "space_group": "Fd-3m", "property": "orbital make-up of the electronic states", "method": {"name": "r²SCAN, with Löwdin's projections of the states", "program": "our DFT code", "known_error": "In our tests on 61 crystals, our DFT code and VASP agreed within 0.05 eV on a centre and 1 point on a share nine times in ten, but another choice of orbitals often changes a share by 10 to 60% of itself, and typically moves a centre by 0.1 eV, or by 0.3 for an early metal's d and 0.7 for a metal's p."}, "notes": ["Our DFT code projects the states on free atoms' orbitals, made orthogonal by Löwdin's method, and our own script averages over energy, so counts and shares are approximate.", "A shell's centre is the mean energy of the middle 80% of its filled states, over all its element's atoms, and its marks are the means around their 10% and 90% points. Its count includes its share of the bonds, so a formally empty shell has one too.", "What a shell has below the lowest energy that is counted, as in the 2s bands of N, O and F, is left out, so its count can be short.", "Energies are from the valence-band top, and states are counted down to −12 eV, or −17 for Hg 5d. A shell may have gaps between its marks, so its centre is a mean and needn't be a level. Weight in a distant band can pull a mark far out, and the centre too.", "The shares of the highest filled and the lowest empty state are means over any states that are degenerate with them. Those within 0.3 eV can differ, since a flatter band nearby can outweigh that state.", "The rest of the states lies in shells that aren't named, such as most elements' outer s, or in no orbital, as between the atoms. Most metals' empty p shells aren't projected on, so their neighbours' counts and shares take in part of that weight.", "These states are calculated without spin–orbit coupling, which would split Hg 5d.", "The remaining notes are on the crystal's structure and ground state.", "The ground state's band edges weren't searched for again with spin–orbit coupling, so its gap with that may be too wide. The ground state's two gaps alone don't show whether spin–orbit coupling has inverted the bands.", "The magnetic orders were compared without spin–orbit coupling, which is strong on Ru, and can change which is lowest.", "r²SCAN can choose the wrong magnetic order, or give one to a crystal that really has none."], "caution": "The crystal's structure or ground state is in some doubt; see the notes after the results.", "values": {"filled_shells": {"Hg 5d": {"electrons_per_atom": 9.8, "centre_eV": -5.51, "lower_mark_eV": -6.9, "upper_mark_eV": -3.2}, "Ru 4d": {"electrons_per_atom": 5.6, "centre_eV": -4.38, "lower_mark_eV": -7.3, "upper_mark_eV": -0.6}, "O 2p": {"electrons_per_atom": 4.9, "centre_eV": -3.69, "lower_mark_eV": -7.0, "upper_mark_eV": -1.0}}, "shares_within_0.3_eV_of_the_valence_band_top_percent": {"O 2p": 60, "Ru 4d": 31, "Hg 5d": 6, "the rest": 3}, "shares_within_0.3_eV_of_the_conduction_band_bottom_percent": {"Ru 4d": 48, "O 2p": 23, "Hg 5d": 2, "the rest": 27}, "shares_of_the_highest_filled_state_percent": {"O 2p": 67, "Ru 4d": 29, "Hg 5d": 2, "the rest": 2}, "shares_of_the_lowest_empty_state_percent": {"Ru 4d": 49, "O 2p": 21, "Hg 5d": 1, "the rest": 30}}, "structure": {"origin_choice": 2, "cell": {"a": 10.225}, "sites": [["Hg", "16c", 0, 0, 0], ["Ru", "16d", 0.5, 0.5, 0.5], ["O", "8a", 0.125, 0.125, 0.125], ["O", "48f", 0.4333, 0.125, 0.125]], "relaxed_in": "r²SCAN", "starting_structure": "a measured one from the Crystallography Open Database"}, "ground_state": {"method": "r²SCAN", "program": "our DFT code", "energy_above_hull_meV_per_atom": 0, "magnetic_order": "antiferromagnetic"}, "notes_on_the_results": {"notes": ["The remaining notes are on the crystal's structure and ground state.", "In its magnetic order, a distortion shifts atoms by up to 0.05 Å, which is averaged out in the structure that is given.", "Without a U, the gap in r²SCAN of a compound with moments on an open d shell can be several times too narrow."]}, "run_times": {"this_property": ["Our DFT code, r²SCAN single point with density of states (44 atoms, 100 k-points, 384-point k-mesh for the density of states, spin-polarised): 6.6 min on 16 vCPUs (AMD EPYC)."]}}